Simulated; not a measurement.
{"formula": "YInO3", "space_group": "P6_3cm", "property": "surface energy and band edges", "of": {"face": "(1 1 -2 0)", "termination": "O, with 2 O at 0.08 Å, 3 In at 0.17 Å, 2 O at 0.26 Å, O at 0.35 Å and Y6O6 at 1.22 Å beneath it as cut"}, "method": {"name": "r²SCAN on a slab, with HSE06 for the band edges that are marked so", "program": "dft", "known_error": "In our tests on ten faces, ionisation energies were on average 0.4 eV off in HSE06 and 0.8 in r²SCAN, and up to 1.1 and 1.7 too low (MgO), and seven faces' affinities 0.3 and 0.4 eV off on average, and up to 0.9 and 1.2; the surface energy is untested."}, "notes": ["The band edges are the crystal's own, and leave out the face's states in the gap.", "The cut breaks 9.0 Y–O (2.28 to 2.40 Å) and 4.5 In–O (2.12 to 2.13 Å) bonds per nm², for the two new faces together.", "The slab is bare and stoichiometric. A learned potential (PET-OMat) chose its cut and starting positions, from which r²SCAN relaxed it, with its middle held. A reconstruction may have been missed.", "The remaining notes are on the crystal's structure and ground state.", "The gap in r²SCAN is typically 20 to 30% too narrow, by our tests."], "caution": "The crystal's structure or ground state is in some doubt; see the notes after the results.", "values": {"surface_energy_J_per_m2": 1.04, "ionisation_energy_eV": 6.04, "electron_affinity_eV": 3.41, "ionisation_energy_hse06_eV": 6.64, "electron_affinity_hse06_eV": 3.07, "gap_at_face_eV": 2.5, "filled_surface_states_above_valence_top_eV": 0.14, "tensile_surface_stress_averaged_over_directions_N_per_m": 1.2, "outer_atoms_move_out_from_slab_middle_A": {"O": -0.06}}, "structure": {"cell": {"a": 6.288, "c": 12.27}, "sites": [["Y", "2a", 0, 0, 0], ["Y", "4b", "1/3", "2/3", 0.0356], ["In", "6c", 0.3334, 0, 0.2702], ["O", "2a", 0, 0, 0.3022], ["O", "4b", "1/3", "2/3", 0.2422], ["O", "6c", 0.3059, 0, 0.0991], ["O", "6c", 0.3622, 0, 0.4397]], "relaxed_in": "r²SCAN", "starting_structure": "a measured one from the Crystallography Open Database", "slab": {"atoms": 180, "thickness_A": 18.9, "surface_cell": {"a": 10.89, "b": 12.27, "gamma": 90.0}}}, "ground_state": {"method": "r²SCAN", "program": "dft", "energy_above_hull_meV_per_atom": 4, "magnetic_order": "none"}, "notes_on_the_results": {"notes": ["The remaining notes are on the crystal's structure and ground state.", "Learned potentials relaxed some other structures of this formula and put them higher, and DFT didn't calculate them, so one may still be lower."]}, "run_times": {"this_property": ["The learned potential PET-OMat, first guess at the structure, which DFT may not use (30 atoms): 10 s on 4 vCPUs (Intel Xeon).", "The learned potential PET-OMat, screening and relaxations of candidate slabs, 6 runs: from 14 s (at most 128 atoms) to 6.2 min (at most 200 atoms, 1 face) on 16 vCPUs, summing to 18 min.", "r²SCAN relaxation in a fixed cell (120 atoms, 4 k-points, cell with vacuum, 5 steps): 5 s on one H100 GPU.", "r²SCAN relaxation in a fixed cell, 4 runs (cell with vacuum): from 55 s (90 atoms, 6 k-points, 5 steps) to 3.0 min (180 atoms, 4 k-points, 6 steps) on 16 vCPUs (AMD EPYC), summing to 7.7 min.", "r²SCAN relaxation in a fixed cell (60 atoms, 6 k-points, cell with vacuum, 5 steps): 85 s on 4 vCPUs (Intel Xeon 6975P-C).", "r²SCAN single point (120 atoms, 4 k-points, cell with vacuum): 4 s on one H100 GPU.", "r²SCAN single point, 6 runs: from 17 s (30 atoms, 32 k-points) to 63 s (30 atoms, 48 k-points) on 4 vCPUs, summing to 4.1 min.", "r²SCAN single point, 10 runs: from 21 s (60 atoms, 16 k-points, cell with vacuum) to 3.9 min (240 atoms, 4 k-points, cell with vacuum) on 16 vCPUs (AMD EPYC), summing to 14 min.", "r²SCAN single point with band energies, 3 runs (cell with vacuum): from 2.9 min (90 atoms, 8 k-points, bands at 14 k-points) to 9.8 min (240 atoms, 4 k-points, bands at 14 k-points) on 16 vCPUs (AMD EPYC), summing to 17 min.", "r²SCAN single point with band energies (30 atoms, 32 k-points, bands at 1 k-point): 19 s on 4 vCPUs (AMD EPYC).", "HSE06 single point with band energies (30 atoms, 32 k-points, bands at 1 k-point): 52 s on 16 vCPUs (AMD EPYC).", "HSE06 single point (120 atoms, 2 k-points, cell with vacuum): 58 min on 32 vCPUs (Intel Xeon).", "HSE06 single point, 2 runs (cell with vacuum): 9.0 min (60 atoms, 2 k-points) and 11 min (150 atoms, 1 k-point) on 16 vCPUs (AMD EPYC).", "Together these used 52 vCPU-hours and 9 s of an H100.", "These runs were for 4 cuts of its faces together."]}}